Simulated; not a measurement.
{"formula": "CaWO4", "space_group": "I4_1/a", "property": "point defect", "of": {"defect": "Gd on Ca's site"}, "method": {"name": "HSE06 supercell at one k-point, with the atoms held where r²SCAN left them after a search in PBEsol, and corrected for its size, with the 4f electrons of Gd held in the core, as many as Gd³⁺ has", "program": "VASP 6.6.1, with our DFT code for the band gap and the permittivities, and pydefect 0.10.1 for the correction", "known_error": "This sort of defect wasn't checked systematically, but donors' levels deeper than 0.1 eV were 0.3 eV from measured ones on average, and anion vacancies' 0.5 eV; any level at which the 4f shell of Gd gains or loses an electron is missing, and so is any charge that needs one."}, "notes": ["Charges from +1 to −1 were calculated, in a supercell of 60 atoms whose images lie 10.0 Å apart. There, at one mean-value k-point, away from Γ, VASP relaxed eight defect structures with PBEsol, and then, with r²SCAN, the best at each charge that the defect held. A relaxation stops, often at its first step in the second functional, once it is predicted to gain under 4 meV more in the first or 8 meV in the second, and that gain is counted. One that runs out of steps may have up to 50 meV left. The size correction (after Kumagai and Oba) uses a static permittivity of 9.3 to 10.9 by axis.", "The 4f electrons of Gd are held in the core, so any band edge, level or trapping that they would bring is left out.", "Only the nearest neighbours are listed, so longer bonds may be left out.", "In such a compound of W, HSE06's gap may be too wide as well as too narrow, and the levels' depths err with it.", "The remaining notes are on the crystal's structure and ground state.", "In a wide-gap oxide of Ti, V, Nb, Ta, Mo or W, the gap in r²SCAN is typically 0 to 15% below the measured edge of absorption, by our tests."], "values": {"host_band_gap_eV": 5.68, "stable_charges": [1, 0], "further_charges_may_be_stable": true, "transition_levels": [{"charges": "+1/0", "above_valence_band_eV": 4.91, "below_conduction_band_eV": 0.77}]}, "structure": {"origin_choice": 2, "cell": {"a": 5.243, "c": 11.341}, "sites": [["Ca", "4a", 0, 0.25, 0.125], ["W", "4b", 0, 0.25, 0.625], ["O", "16f", 0.1535, 0.0087, 0.711]], "relaxed_in": "r²SCAN", "starting_structure": "a calculated one from the Materials Project"}, "ground_state": {"method": "r²SCAN", "program": "our DFT code", "energy_above_hull_meV_per_atom": 0, "magnetic_order": "none"}, "notes_on_the_results": {"notes": ["VASP then ran HSE06 on two of the defect's structures and on the perfect cell, with the atoms held. Those are the states that were stable in r²SCAN or might become so, and the hybrid hasn't tested any other charge. The valence-band top is the perfect cell's highest level, moved by r²SCAN's step from its k-point to the true top, and the gap of 5.7 eV is HSE06's by our DFT code. These values leave out spin–orbit coupling, which narrows the ground state's gap by 0.04 eV.", "As the Fermi level rises through the gap, the defect's charge goes from +1 to 0. (+1/0) lies 4.91 eV above the valence-band top and 0.77 eV below the conduction-band bottom. No negative state was found to be stable in the gap (but no starting structure put a second electron into the first one's distortion).", "Counting from the valence-band top, the study from r²SCAN's energies, in the same gap, has (+1/0) at 4.44 eV. That study's energy at a charge of 0 isn't plain r²SCAN's, whose self-interaction tends to spread a carrier. The trapped electron's energy is taken from its orbital, as calculated in the same structure without that carrier.", "At a charge of +1, it has 8 O at 2.39 Å, where Ca had 8 O at 2.44 to 2.47 Å. At a charge of 0, with one unpaired electron and 80% of the atoms' spin on one W, it has 8 O at 2.28 to 2.41 Å, where Ca had 8 O at 2.44 to 2.47 Å.", "With self-interaction taken out, the study in r²SCAN traps an electron 1.24 eV from the conduction-band bottom, at a charge of 0. Methods can differ by half an eV or more on such a carrier, even on one structure.", "The remaining notes are on the crystal's structure and ground state.", "The crystal's relaxation began in space group C2/c with 12 atoms in the primitive cell, and ended within 0.03 Å of the higher symmetry of space group I4_1/a.", "An estimate puts this formula's other structure higher. It rests on a stored DFT result in our DFT code's r²SCAN+rVV10, shifted by a fit to the scale of our DFT code's r²SCAN. Only the shift depends on a structure that a learned potential relaxed."]}, "run_times": {"this_property": ["Our DFT code, r²SCAN single point, 2 runs (12 atoms): 8 s (60 k-points) and 14 s (245 k-points) on 4 vCPUs (AMD EPYC).", "Our DFT code, HSE06 single point with band energies (12 atoms, 32 k-points, bands at 2 k-points): 32 s on 16 vCPUs (AMD EPYC).", "Our DFT code, r²SCAN single point with band energies (12 atoms, 128 k-points, bands at 4 k-points): 10 s on 4 vCPUs (AMD EPYC).", "Our DFT code, r²SCAN DFPT Γ-point phonons, permittivity and Born charges with their ground state (12 atoms, 60 k-points, 60-point k-mesh for the density and further k-points of its own for the field's response): 18 s on 16 vCPUs (AMD EPYC).", "pydefect, finite-size charge corrections, 16 runs: 2 to 3 s each on 4 vCPUs (AMD EPYC), summing to 38 s.", "Its runs, timed or not, include those on the perfect crystal, and the semilocal search for the defect's structures."]}}